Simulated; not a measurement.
{"formula": "CeNiSn2", "space_group": "Cmcm", "property": "electric field gradients and quadrupole couplings", "method": {"name": "r²SCAN", "program": "our DFT code", "known_error": "In our tests on 74 crystals, none a known magnet or with a U, 83 quadrupole couplings lay typically 10% from the measured ones, but small ones can be far off, and in four salts with nearly degenerate d orbitals Fe's Mössbauer splittings were mostly 1.6 to 3 times too large."}, "notes": ["The gradients are for atoms at rest. Vzz is the tensor's principal value of largest size. A coupling is the size of eQVzz/h, for the isotope's tabulated quadrupole moment Q (Stone, IAEA, INDC(NDS)-0833, 2021). A site's number counts its element's sites in the structure's order.", "Spin–orbit coupling is left out, which can move the gradients at and beside Ce and Sn. In our tests it moved some heavy elements' by next to nothing, and Bi's in Bi₂Se₃ by over half.", "The gradient at Ni is less sure than the known error says. In our repeats of gradients over 0.3 × 10²¹ V/m² that passed our other checks, our DFT code's and VASP's sizes differed by over a quarter at 17 of 48 sites of Ni and 12 of 44 of Ir, against 4% of all others.", "The gradients are those of the magnetic state, whose order, uneven filling of the orbitals or slight distortion can give a site a gradient or an asymmetry that the structure's symmetry forbids. Where it makes a site's atoms differ, the largest is given. An NQR line leaves out the hyperfine field of that order, which would split it.", "The remaining notes are on the crystal's structure and ground state.", "r²SCAN leaves the 4f electron of trivalent Ce at the Fermi level, which can make an insulator a metal. A partly filled 4f shell has several states in r²SCAN, and a calculation can end in one that is up to 0.1 eV per atom above the lowest.", "r²SCAN can give a metal moments that are too large, or that the real one lacks, and can choose the wrong order."], "caution": "Some of these results are doubtful; see the notes after them.", "values": {"sites": {"Ce": {"Vzz_1e21_V_per_m2": null}, "Ni": {"Vzz_1e21_V_per_m2": -0.94, "asymmetry": 0.26, "Vzz_axis": "along b (towards a neighbouring Sn)", "isotope": "61Ni", "quadrupole_coupling_size_MHz": 3.67, "highest_NQR_line_MHz": 1.86}, "Sn1": {"Vzz_1e21_V_per_m2": 9.96, "asymmetry": 0.29}, "Sn2": {"Vzz_1e21_V_per_m2": -13.9, "asymmetry": 0.02}}}, "structure": {"cell": {"a": 4.49, "b": 18.172, "c": 4.533}, "sites": [["Ce", "4c", 0, 0.1108, 0.25], ["Ni", "4c", 0, 0.3179, 0.25], ["Sn", "4c", 0, 0.4534, 0.25], ["Sn", "4c", 0, 0.7493, 0.25]], "relaxed_in": "r²SCAN", "starting_structure": "a calculated one from the Materials Project"}, "ground_state": {"method": "r²SCAN", "program": "our DFT code", "energy_above_hull_meV_per_atom": 0, "magnetic_order": "antiferromagnetic", "kind_of_order_is_decided_in_this_method": false}, "notes_on_the_results": {"notes": ["In 10²¹ V/m², Vzz comes out as +3.78 (asymmetry 0.45) at Ce. That isn't given as a value, since the f shell may be partly filled, and this calculation can't be relied on for which of its orbitals are filled.", "At Ni, a coarser mesh of k-points changes the gradient by 8%.", "By Löwdin's projections, Ni's d orbitals hold 8.95 electrons, and dxy + dx²−y² − (dxz + dyz)/2 − dz² is −0.04, with z along the axis of Vzz. These counts move charge from anions to cations, so they compare only between sites with like neighbours, and to about 0.03 electron. A positive imbalance makes Vzz more positive, but uneven p orbitals, which aren't counted, often outweigh it.", "At Sn1 and Sn2, a coarser mesh of k-points may change the gradient by up to a quarter, or by 0.04 × 10²¹ V/m² where it is small.", "The remaining notes are on the crystal's structure and ground state.", "The magnetic order is undecided, since the states that were compared may fill their orbitals differently.", "A further run with spin–orbit coupling ended with markedly other moments than the ground state's, which may or may not be the coupling's doing."]}, "run_times": {"this_property": ["Our DFT code, r²SCAN single point with electric field gradients, 2 runs (16 atoms, spin-polarised): 6.8 min (240 k-points) and 17 min (540 k-points) on 16 vCPUs (AMD EPYC).", "Our DFT code, r²SCAN single point (16 atoms, 240 k-points, spin-polarised): 5.2 min on 16 vCPUs (AMD EPYC).", "Together these used 7.7 vCPU-hours."]}}